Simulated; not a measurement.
{"formula": "Rb4In2S5", "space_group": "P-1", "property": "large polarons", "method": {"name": "r²SCAN+rVV10, by Fröhlich's model and Feynman's solution of it, from the band masses, the Born charges and the vibrations at Γ, with the response to a field in r²SCAN", "program": "dft", "known_error": "In our tests on six simple semiconductors and halides, the electrons' coupling lay within 20% of the value that follows from measurements in five (listed by Devreese, arXiv:cond-mat/0004497) and was half of it in CuCl (whose measured phonon we took from memory), and holes, edges of d or f bands and compounds of Pb, Bi or Po weren't tested."}, "notes": ["Spin–orbit coupling is left out. Where an edge is made of the levels of In, other than s levels, it can change that carrier's mass severalfold, and the other values change with the mass.", "Masses are in electron masses, at the polar phonons' energy from each band edge, and α is the Fröhlich coupling. The model leaves out short-range forces, which can trap a carrier whatever its α.", "The remaining notes are on the crystal's structure and ground state.", "The gap in r²SCAN+rVV10 is typically 20 to 30% too narrow, by our tests."], "caution": "Some of these results are doubtful; see the notes after them.", "structure": {"cell": {"a": 7.529, "b": 9.31, "c": 10.845, "alpha": 73, "beta": 70.46, "gamma": 85.87}, "sites": [["Rb", "2i", 0.0059, 0.2891, 0.4136], ["Rb", "2i", 0.0399, 0.6845, 0.0479], ["Rb", "2i", 0.27, 0.9716, 0.1616], ["Rb", "2i", 0.3813, 0.3204, 0.5887], ["In", "2i", 0.3761, 0.9078, 0.6714], ["In", "2i", 0.4698, 0.5041, 0.159], ["S", "2i", 0.2279, 0.0221, 0.8498], ["S", "2i", 0.2397, 0.6102, 0.3197], ["S", "2i", 0.2847, 0.0196, 0.4588], ["S", "2i", 0.3002, 0.6319, 0.7325], ["S", "2i", 0.3251, 0.3407, 0.0694]], "relaxed_in": "r²SCAN+rVV10", "starting_structure": "a calculated one from the Materials Project"}, "values": {"electron_frohlich_coupling": null, "electron_polaron_binding_meV": null, "electron_polaron_mass_m_e": null, "hole_frohlich_coupling": null, "hole_polaron_binding_meV": null, "hole_polaron_mass_m_e": null, "mean_longitudinal_polar_phonon_meV": null}, "ground_state": {"method": "r²SCAN+rVV10", "program": "dft", "energy_above_hull_meV_per_atom": 1, "magnetic_order": "none"}, "notes_on_the_results": {"notes": ["A polar vibration is so soft that the coupling depends on small errors in the forces. The lowest polar one lies at 19 cm⁻¹, and its kinetic energy is 90% Rb. Adding (2.5 meV)² to the square of each vibration's energy changes the coupling by more than our limit of 8%.", "ε∞ is 3.68 and ε₀ is 10.7, and 1/ε∞ − 1/ε₀, as a mean over directions, is 0.173. The longitudinal polar modes that screen most lie between 3 and 44 meV. One mean stands for them only roughly. Of all this, only ε∞ counts as a value.", "Electrons, at Γ: the conductivity mass is 0.34, and α uses ⟨√m⟩² = 0.34. Summed over the polar modes, α is 3.25, and with a mean phonon of 16 meV the length √(ħ/2mω) is 26.6 Å. The polaron is bound by 54.5 meV, and its mass is 0.67. None of these numbers for the electrons counts as a value, since they rest on that soft vibration.", "Holes, at Γ: the conductivity mass is 2.2, and α uses ⟨√m⟩² = 3.2. Summed over the polar modes, α is 9.15, and with a mean phonon of 17 meV the length √(ħ/2mω) is 8.3 Å. The polaron is bound by 203 meV, and its mass is 1600. With the band's anisotropy, the coupling is taken to add to the polaron's mass as α = 14.80 would in a round band. By direction and band, the masses run from about 0.82 to 10 or more, so one mass stands for them only roughly. The polaron's binding and mass are unsure, since so strongly coupled a carrier may well trap itself and hop, which a large polaron's model doesn't describe. None of these numbers for the holes counts as a value, since they rest on that soft vibration.", "The lowest vibration at Γ, at 19 cm⁻¹, is too near zero to tell whether the crystal would distort."]}, "run_times": {"this_property": ["r²SCAN+rVV10 finite-difference Γ-point phonons with their ground state (22 atoms, 36 k-points): 23 s on one H100 GPU.", "r²SCAN DFPT permittivity and Born charges with their ground state (22 atoms, 36 k-points, further k-points of its own for the field's response): 5 s on one H100 GPU.", "r²SCAN+rVV10 single point with band energies (22 atoms, 18 k-points, bands at 189 k-points): 45 s on 16 vCPUs (Intel Xeon).", "Together these used 12 vCPU-minutes and 28 s of an H100."]}}